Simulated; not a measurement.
{"formula": "Mg2Rh4GaSn", "space_group": "P4/mmm", "property": "optical response and colour of a metal", "method": {"name": "r²SCAN", "program": "dft", "known_error": "In our tests on 21 metals, its reflectance near 633 nm missed the measured one by 4 percentage points in the median, but by 19 to 28 in copper, TiN and AuAl₂, and in an earlier test by 38 in VN."}, "notes": ["The spectrum is that of independent particles, without local fields or spin–orbit coupling. The free electrons' damping isn't calculated, but taken as 0.1 eV. The transitions between bands are smeared by 0.1 eV, and their lifetimes, which would smooth peaks and dips, are left out.", "A reflectance is a flat surface's at normal incidence, and the colour is that of its mirror reflection in daylight. They and ε are means over polarisations. The film is free-standing and has that mean ε, and the sunlight is AM1.5G. The sphere is far smaller than the wavelength, and a value for a range is a mean over photon energy.", "The lowest plasmon is taken as the first energy at which ε₁ rises through zero with an ε₂ under 2, or under 5 if that zero is sharp. The strongest peak of energy loss can lie far higher. Over 8 eV ε₁ often grazes zero, so the plasmon can be many eV wide, and another zero could have counted. Its energy hasn't been tested against measurement."], "structure": {"cell": {"a": 4.361, "c": 6.174}, "sites": [["Mg", "1a", 0, 0, 0], ["Mg", "1d", 0.5, 0.5, 0.5], ["Rh", "4i", 0, 0.5, 0.2578], ["Ga", "1b", 0, 0, 0.5], ["Sn", "1c", 0.5, 0.5, 0]], "relaxed_in": "r²SCAN", "starting_structure": "a calculated one from the Open Quantum Materials Database"}, "values": {"unscreened_plasma_energy_of_free_electrons_eV": 4.57, "least_unscreened_plasma_energy_over_polarisations_eV": 4.51, "polarisation_of_plasmon_and_onset": "none, as they are those of the mean ε", "lowest_plasmon_eV": 17.95, "interband_onset_eV": null, "reflectance_percent": {"450 nm": 47, "550 nm": 52, "633 nm": 52, "650 nm": 52}, "permittivity_at_633_nm": {"ε1": 0.71, "ε2": 19}, "interband_ε2": {"0.5 eV": 15, "0.75 eV": 18, "1 eV": 23, "1.25 eV": 26, "1.5 eV": 23, "2 eV": 18, "3 eV": 11, "5 eV": 10}, "colour_CIELAB": {"L*": 77, "a*": -3, "b*": 5, "C*": 6}, "sunlight_absorbed_by_an_opaque_piece_percent": 45, "daylight_through_a_10_nm_film_percent": 25, "width_of_hyperbolic_range_eV": 0.0, "absorption_of_a_small_sphere_in_water_um2_per_um3": {"400 to 700 nm": 18, "700 to 1350 nm": 5.7}, "mean_interband_ε2_from_800_to_2500_nm": 22}, "ground_state": {"method": "r²SCAN", "program": "dft", "energy_above_hull_meV_per_atom": 0, "magnetic_order": "none"}, "notes_on_the_results": {"notes": ["The free electrons' plasma energy is 4.57 eV (4.6 across c and 4.5 along c). The mean ε₁ first rises through zero at 0.87 eV, but with an ε₂ of 23 that is too damped to count as a plasmon. The lowest zero that is sharp, or has little loss, is the plasmon at 17.95 eV.", "Up to 8 eV, the mean ε₂ of the transitions between bands has local peaks of 26 at 1.2 eV and 10 at 5.0 eV. It is already over 1 at 0.3 eV, the lowest energy that is looked at, so no onset is given. A clear window, in which it stays under 1 just above the plasmon, is looked for only where the plasmon lies under 5 eV.", "Between 0.5 and 5 eV, a small sphere of it in water absorbs with its most prominent peak at 4.16 eV, where its cross-section for each volume is 59 μm² per μm³ and ε is −0.31 + 5.7i. The sphere's plasmon needs ε₁ near −3.5 and a small ε₂.", "From 5.06 eV to 5.13 eV, ε₁ is negative for one polarisation and positive for another, and that is the widest of several such stretches. But to count as hyperbolic it has to be larger in size than ε₂ in both, and no such range is 0.05 eV wide. Within that stretch it comes nearest at 5.09 eV, where ε is 0.75 + 9.5i across c and −0.59 + 9.1i along c."]}, "run_times": {"this_property": ["r²SCAN single point with independent-particle optics (8 atoms, 490 k-points, 245-point k-mesh for the optics, 116 bands, k·p interpolation between the k-points): 62 s on 4 vCPUs (AMD EPYC)."]}}